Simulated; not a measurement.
{"formula": "AgNb3O8", "space_group": "Ibam", "property": "refractive index and optical absorption", "method": {"name": "r²SCAN by independent particles, moved to HSE06's gap, without excitons, local fields, phonons or spin–orbit coupling", "program": "dft", "known_error": "In our tests on 54 crystals with direct gaps over 1.2 eV, it missed the refractive index measured below the gap by 3% on average, while Abbe numbers were about a quarter too high, and absorption near the edge was often only half the measured."}, "notes": ["The onsets share the error of HSE06's gap. In our tests on 25 oxides of early transition metals to which it gave 2 to 4 eV, HSE06 missed the measured gap, mostly an edge of absorption, by 0.4 eV on average, and was usually too wide.", "Coordinates of k are in the reciprocal axes of the conventional cell.", "The remaining notes are on the crystal's structure and ground state.", "The measured crystal that matches it was made under high pressure, and may be only metastable at normal pressure.", "A real form can lie above another if it is made at high pressure or temperature. DFT can also misrank two forms, as r²SCAN puts rutile above anatase, and hcp Co above bcc.", "r²SCAN puts Cu's and Ag's filled d levels too high, so such a compound's gap is typically 0.8 to 1.5 eV too narrow, and can close."], "values": {"refractive_index_at_long_wavelengths": 2.4, "electronic_permittivity": 5.78, "refractive_index_at_589_nm": 2.51, "refractive_index_at_589_nm_by_polarisation": {"along a": 2.53, "along b": 2.56, "along c": 2.43}, "birefringence_at_long_wavelengths": 0.106, "birefringence_at_589_nm": 0.132, "abbe_number": 17, "onset_of_direct_absorption_at_1_per_μm_eV": 3.08, "onset_above_band_gap_eV": 0.04, "onset_of_direct_absorption_at_10_per_μm_eV": 3.83, "direct_absorption_at_589_nm_per_μm": 0, "efficiency_of_an_ideal_solar_cell_0.5_μm_thick_by_direct_absorption_percent": 3.6}, "structure": {"cell": {"a": 7.399, "b": 10.355, "c": 7.049}, "sites": [["Ag", "4a", 0, 0, 0.25], ["Nb", "4b", 0.5, 0, 0.25], ["Nb", "8j", 0.245, 0.2338, 0], ["O", "8j", 0.0125, 0.1682, 0], ["O", "8j", 0.1094, 0.5746, 0], ["O", "16k", 0.1925, 0.3581, 0.1994]], "relaxed_in": "r²SCAN", "starting_structure": "a measured one from the Crystallography Open Database"}, "ground_state": {"method": "r²SCAN", "program": "dft", "energy_above_hull_meV_per_atom": 9, "magnetic_order": "none"}, "notes_on_the_results": {"notes": ["Every transition is moved up by 1.14 eV, which makes the least direct gap 3.05 eV, as in HSE06. That is also its band gap, to within 0.02 eV.", "The transition across r²SCAN's least direct gap, at the zone-boundary point k = (0, 1, 0), is weak: its Kane energy 2|p|²/m is 0.34 eV, as a mean over polarisations (1.0 along a, 0.00 along b and 0.00 along c). That is summed over the 2 transitions within about 0.03 eV of the lowest. The first transition at that point whose mean Kane energy is 1 eV or more lies 2.85 eV higher.", "Some polarisation reaches 1 per μm at 3.07 eV, and at 3.18 eV all of them do, a spread of 0.11 eV. By axis, it is first reached at 3.07 eV along a, 3.09 eV along b and 3.18 eV along c.", "Up to 10 eV, the mean ε₂, smoothed, has peaks of 2.8 at 4.2 eV and 7.6 at 6.4 eV.", "Sunlight (AM1.5G) offers 1.7 mA/cm² above the band gap of 3.04 eV, of which a film 500 nm thick on a mirror, with no reflection at its front, absorbs 1.4. With only the radiative loss of a perfect absorber with that gap, a film's efficiency would be 3.6%.", "The remaining notes are on the crystal's structure and ground state.", "The crystal lies 9 meV per atom above another structure of this formula, one built by analogy with a form of AgTa₃O₈, in space group P2_1/c."]}, "run_times": {"this_property": ["HSE06 single point with band energies (24 atoms, 45 k-points, bands at 2 k-points): 1.8 min on 16 vCPUs (AMD EPYC).", "r²SCAN single point with independent-particle optics, 2 runs (24 atoms, 72 k-points): 19 s (1 k-point for the optics, 63 empty bands) and 5.5 min (93 empty bands) on 4 vCPUs (AMD EPYC).", "Together these used 51 vCPU-minutes."]}}